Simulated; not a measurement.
{"formula": "TlFeIrO6", "space_group": "P312", "property": "relaxed structure and formation energy", "method": {"name": "r²SCAN+U (U = 2.5 eV on Fe)", "program": "dft", "known_error": "On oxides and halides with a U in our tests, it missed measured formation enthalpies by 0.03 eV per atom and volumes by 1% on average. Its competing phases and elements may have used any of our builds. Put on one zero, their energies agreed within 0.13 meV per atom in nine of ten, but about one magnetic run in fifty ended in another state."}, "notes": ["A learned potential took the relaxation's first steps, and DFT finished it. No distortion of lower symmetry was looked for, except any that an order of spins or orbitals brings, so the crystal may be unstable against one.", "The values with spin–orbit coupling rest on a further run, with no atom moved and the spins started along c. All the others leave it out.", "The hull is built from a list of measured and predicted phases of these elements, in the same method. Most of those were relaxed by a learned potential and then loosely by DFT, which in a few left the potential's cell as it was.", "The energies of the metals with a U, and of O₂, F₂ and Cl₂, each have a shift that is fitted to measured formation enthalpies.", "The formation energy is relative to hcp Tl, Fe's fitted energy, fcc Ir and O₂'s fitted energy.", "Our list of phases has no other structure of this formula, so none was compared.", "Its gap is called direct or indirect in the zone of the magnetic cell, which is 4 times as large as the crystal's primitive cell and folds its bands.", "Its band edges weren't searched for again with spin–orbit coupling, so its gap with that may be too wide. Its two gaps alone don't show whether spin–orbit coupling has inverted the bands.", "The magnetic orders were compared without spin–orbit coupling, which is strong on Ir, and can change which is lowest.", "r²SCAN+U can choose the wrong magnetic order, or give one to a crystal that really has none."], "caution": "Some of these results are doubtful; see the notes after them.", "values": {"formation_energy_eV_per_atom": -1.032, "energy_above_hull_meV_per_atom": 64, "band_gap_eV": 0.17, "gap_is_direct": false, "least_direct_gap_eV": 0.27, "density_g_per_cm3": 8.4, "volume_Å3_per_atom": 12.05, "magnetic_order": "antiferromagnetic", "kind_of_order_is_decided_in_this_method": true, "net_moment_μB_per_formula_unit": 0.0, "formation_energy_with_spin_orbit_eV_per_atom": -1.029, "band_gap_with_spin_orbit_eV": 0.1, "dimensions_of_bonding": 3, "is_polar": false, "nearest_neighbours_Å": {"Ir–O": 1.93, "Fe–O": 1.99, "Tl–O": 2.28}, "neighbours": {"Tl": "6 O at 2.28 Å [TlO₆ octahedron]", "Fe": "6 O at 1.99 Å [FeO₆ octahedron, angles 79 to 95°]", "Ir": "6 O at 1.93 Å [IrO₆ octahedron, angles 82 to 93°]", "O": "1 Ir at 1.93 Å, 1 Fe at 1.99 Å (Ir–O–Fe 100°) and 1 Tl at 2.28 Å"}, "shortest_distances_of_other_pairs_Å": {"Fe–Ir": 2.99, "Tl–Fe": 3.79, "Tl–Ir": 3.79}, "lowest_mixture_of_other_formulas": [{"formula": "Tl2Ir2O7", "space_group": "Fd-3m", "share_of_atoms": 0.611, "formation_energy_eV_per_atom": -1.019, "structure_is_from": "Alexandria"}, {"formula": "Fe2O3", "space_group": "R-3c", "share_of_atoms": 0.278, "formation_energy_eV_per_atom": -1.703, "structure_is_from": "the Materials Project"}, {"formula": "O2", "share_of_atoms": 0.111}], "energy_above_that_mixture_meV_per_atom": 64}, "structure": {"cell": {"a": 5.178, "c": 4.669}, "sites": [["Tl", "1a", 0, 0, 0], ["Fe", "1d", "1/3", "2/3", 0.5], ["Ir", "1f", "2/3", "1/3", 0.5], ["O", "6l", 0.3701, 0.0095, 0.7258]], "relaxed_in": "r²SCAN+U (U = 2.5 eV on Fe)", "before_relaxation": {"source": "a calculated one from the Alexandria database", "space_group": "P312", "cell": {"a": 5.245, "c": 4.752}, "sites": [["Tl", "1a", 0, 0, 0], ["Fe", "1d", "1/3", "2/3", 0.5], ["Ir", "1f", "2/3", "1/3", 0.5], ["O", "6l", 0.3728, 0.0089, 0.725]]}}, "notes_on_the_results": {"notes": ["Through its 6 O, Tl shares corners with 6 Fe and 6 Ir. Through its 6 O, Fe shares edges with 3 Ir, and corners with 6 Tl. Through its 6 O, Ir shares edges with 3 Fe, and corners with 6 Tl.", "In its magnetic order, a distortion shifts atoms by up to 0.02 Å, which is averaged out in the structure that is given.", "Occupations of the d shells' natural orbitals, out of 1 for each spin, with U = 2.5 eV on Fe: Fe, majority 1.00 × 2, 0.99, 0.98, 0.97 and minority 0.28, 0.26, 0.10, 0.09 × 2.", "The electrons with a U may settle in several states, and this is the lowest that a search found in this cell.", "The crystal has moments on Ir, which has no U, and in our tests on such compounds so narrow a gap in r²SCAN+U was typically a seventh of HSE06's."]}, "run_times": {"relaxation_and_ground_state": ["The learned potential PET-OMat, first guess at the structure, which DFT may not use (9 atoms): 13 s on 4 vCPUs (Intel Xeon).", "r²SCAN+U single point, 16 runs: from 7 s (9 atoms, 96 k-points, spin-polarised) to 41 s (36 atoms, 15 k-points, spin-polarised, light settings) on 4 vCPUs, summing to 5.0 min.", "r²SCAN+U single point, 13 runs (spin-polarised): from 10 s (18 atoms, 108 k-points, light settings) to 1.7 min (18 atoms, 768 k-points) on 16 vCPUs, summing to 9.0 min.", "r²SCAN+U search for the lowest filling of the orbitals, 2 runs (spin-polarised, light settings): 10 s (9 atoms, 3×3×3 k-mesh) and 65 s (36 atoms, 9 k-points) on 4 vCPUs.", "r²SCAN+U relaxation, 6 runs (spin-polarised): from 8 s (9 atoms, 392 k-points, 6 steps) to 57 s (18 atoms, 96 k-points, 8 steps) on 16 vCPUs, summing to 3.0 min.", "r²SCAN+U single point with band energies, 3 runs (36 atoms, spin-polarised): from 27 s (32 k-points, bands at 13 k-points) to 4.5 min (384 k-points, bands at 32 k-points) on 16 vCPUs, summing to 7.6 min.", "r²SCAN+U+SOC single point with band energies (36 atoms, 32 k-points, bands at 13 k-points): 2.6 min on 16 vCPUs (AMD EPYC).", "Together these used 6.3 vCPU-hours."]}}